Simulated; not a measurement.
{"formula": "Cs2S2O8", "space_group": "P2_1/c", "property": "electronic permittivity and Born charges", "method": {"name": "HSE06 perturbation theory, with the ions held, on the structure from r²SCAN", "program": "dft", "known_error": "In our tests of HSE06 on 19 crystals without moments, the electronic permittivity was typically 2% from the measured one, and at worst 35% too low."}, "notes": ["The indices and the reflectance, at normal incidence, hold well below the gap and above the vibrations, and the polarisability is by Clausius and Mossotti's relation. A single permittivity is a mean over directions, and the single index and the reflectance follow from the mean electronic permittivity. The principal indices are listed lowest first, and the birefringence is their spread.", "Tensors have x along a and y in the plane of a and b, and a Born tensor is that of the atom at its site's listed position, with a row for each direction of the field. An element's sites are numbered in the structure's order.", "The structure's stability wasn't tested in HSE06.", "The remaining notes are on the crystal's structure and ground state.", "The gap in r²SCAN is typically 20 to 30% too narrow, by our tests."], "caution": "The crystal's structure or ground state is in some doubt; see the notes after the results.", "values": {"electronic_permittivity": 2.3, "refractive_index": 1.52, "principal_refractive_indices": [1.488, 1.489, 1.567], "birefringence": 0.079, "reflectance_below_the_gap": 0.042, "electronic_polarisability_Å3_per_formula_unit": 15.9, "electronic_permittivity_tensor": [[2.41, 0, -0.09], [0, 2.21, 0], [-0.09, 0, 2.26]], "born_charges_e": [{"site": "Cs", "mean": 1.37, "tensor": [[1.41, -0.02, -0.03], [0.06, 1.33, 0.03], [-0.01, 0.08, 1.36]]}, {"site": "S", "mean": 3.29, "tensor": [[3.31, -0.47, -0.15], [0.02, 3.21, 0.03], [0.07, 0.23, 3.34]]}, {"site": "O1", "mean": -1.28, "tensor": [[-1.92, -0.21, 0.33], [-0.13, -1.0, 0.04], [0.37, 0.07, -0.93]]}, {"site": "O2", "mean": -1.3, "tensor": [[-1.28, -0.06, -0.33], [0.11, -0.94, 0.05], [-0.54, -0.02, -1.69]]}, {"site": "O3", "mean": -1.26, "tensor": [[-0.96, -0.16, -0.07], [0.05, -1.56, -0.53], [-0.04, -0.33, -1.26]]}, {"site": "O4", "mean": -0.81, "tensor": [[-0.55, -0.47, 0.25], [-0.24, -1.06, 0.41], [0.15, 0.51, -0.82]]}]}, "structure": {"cell": {"a": 6.466, "b": 8.428, "c": 9.923, "beta": 125.42}, "sites": [["Cs", "4e", 0.0871, 0.1232, 0.354], ["S", "4e", 0.4256, 0.6353, 0.6343], ["O", "4e", 0.2536, 0.5766, 0.6707], ["O", "4e", 0.3097, 0.1448, 0.7264], ["O", "4e", 0.3374, 0.7286, 0.025], ["O", "4e", 0.4117, 0.0184, 0.0231]], "relaxed_in": "r²SCAN", "starting_structure": "a calculated one from the Materials Project"}, "ground_state": {"method": "r²SCAN", "program": "dft", "energy_above_hull_meV_per_atom": 66, "magnetic_order": "none"}, "notes_on_the_results": {"notes": ["The remaining notes are on the crystal's structure and ground state.", "Learned potentials relaxed some other structures of this formula and put them higher, and DFT didn't calculate them, so one may still be lower."]}, "run_times": {"this_property": ["HSE06 single point (24 atoms, 8 k-points): 16 s on 16 vCPUs (Intel Xeon).", "HSE06 DFPT permittivity and Born charges with their ground state (24 atoms, 8 k-points, further k-points of its own for the field's response): 2.8 min on 16 vCPUs (Intel Xeon).", "Together these used 48 vCPU-minutes."]}}